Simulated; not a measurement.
{"formula": "Ba2MgAg3Bi4", "space_group": "P-4m2", "property": "electron–phonon coupling and superconductivity", "method": {"name": "An attempt at harmonic phonons and their coupling to the electrons by linear response in PBEsol, with spin–orbit coupling", "program": "dft", "known_error": "In our tests on 11 heavy superconductors it gave 0.4 to 3.4 times the measured transition temperatures, and typically 0.8 times."}, "notes": ["The second relaxation and the linear response have no dispersion forces.", "The second relaxation has no spin–orbit coupling.", "It's in PBEsol since we don't run r²SCAN's linear response with spin–orbit coupling."], "structure": {"cell": {"a": 4.925, "c": 12.104}, "sites": [["Ba", "2g", 0, 0.5, 0.2562], ["Mg", "1a", 0, 0, 0], ["Ag", "1b", 0.5, 0.5, 0], ["Ag", "2g", 0, 0.5, 0.6326], ["Bi", "1c", 0.5, 0.5, 0.5], ["Bi", "1d", 0, 0, 0.5], ["Bi", "2g", 0, 0.5, 0.8641]], "relaxed_in": "r²SCAN+rVV10", "starting_structure": "a calculated one from the Alexandria database"}, "values": {"electron_phonon_coupling_lambda": null, "superconducting_temperature_K": null}, "ground_state": {"method": "r²SCAN+rVV10", "program": "dft", "energy_above_hull_meV_per_atom": 23, "magnetic_order": "none"}, "notes_on_the_results": {"notes": ["No value is given. In PBEsol it has an imaginary harmonic phonon, of 1.8i meV at Γ, which is small enough to be an error of the meshes or the functional. Over the two modes of that frequency, Bi has 42% of the atoms' mean square displacement, Ag 34% and Mg 21%. That displacement is 100% in the plane of a and b. Of the mean square motion between Bi and its nearest neighbours (Ag and Mg), 1% is along the bonds and the rest across them. No larger mesh was tried, by our limits on a calculation's memory and time. For the linear response, the crystal was first relaxed again in PBEsol, where its volume is 1.7% smaller."]}, "run_times": {"this_property": ["PBEsol single point, 2 runs (10 atoms): 10 s (32 k-points) and 28 s (294 k-points) on 4 vCPUs (Intel Xeon).", "PBEsol relaxation (10 atoms, 128 k-points, 5 steps): 28 s on 4 vCPUs (Intel Xeon).", "PBEsol+SOC DFPT electron–phonon coupling with its ground state, Boltzmann resistivity and Eliashberg equations, completed despite an imaginary phonon (10 atoms, 243 k-points, 9-point q-mesh, 4,608-point fine k- and q-mesh): 75 min on 60 vCPUs (Intel Xeon).", "Together these used 75 vCPU-hours."]}}